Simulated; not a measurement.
{"formula": "CsRbTl2Cl8", "space_group": "I-4", "property": "band gap", "method": {"name": "HSE06, without phonons or spin–orbit coupling, but for the values that name the coupling", "program": "dft", "known_error": "In our tests on 150 semiconductors to which it gave 1 to 4 eV, HSE06 missed the measured gap by 0.3 eV on average, and was up to about 1 eV too narrow in ionic ones."}, "notes": ["The change that spin–orbit coupling makes to the gap is from HSE06 made self-consistent with it."], "values": {"band_gap_eV": 3.86, "gap_type": "direct", "valence_top_at": "Γ", "conduction_bottom_at": "Γ", "least_direct_gap_eV": 3.86, "band_gap_with_spin_orbit_eV": 3.84, "least_direct_gap_with_spin_orbit_eV": 3.84}, "structure": {"cell": {"a": 7.209, "c": 15.446}, "sites": [["Cs", "2a", 0, 0, 0], ["Rb", "2c", 0, 0.5, 0.25], ["Tl", "2b", 0, 0, 0.5], ["Tl", "2d", 0, 0.5, 0.75], ["Cl", "8g", 0.1581, 0.2328, 0.4102], ["Cl", "8g", 0.1736, 0.7286, 0.8356]], "relaxed_in": "r²SCAN+rVV10", "starting_structure": "a calculated one from the Alexandria database"}, "ground_state": {"method": "r²SCAN+rVV10", "program": "dft", "energy_above_hull_meV_per_atom": 35, "band_gap_eV": 2.93, "band_gap_with_spin_orbit_eV": 2.92, "magnetic_order": "none"}, "run_times": {"this_property": ["HSE06 single point with band energies (12 atoms, 32 k-points, bands at 2 k-points): 44 s on 16 vCPUs (AMD EPYC).", "HSE06 single point (12 atoms, 16 k-points): 12 s on 16 vCPUs (AMD EPYC).", "HSE06+SOC single point (12 atoms, 16 k-points): 71 s on 16 vCPUs (AMD EPYC).", "Together these used 34 vCPU-minutes."]}}